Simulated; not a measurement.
{"formula": "NaLiSnAs2", "space_group": "C2/m", "property": "orbital make-up of the electronic states", "method": {"name": "r²SCAN+rVV10, with Löwdin's projections of the states", "program": "our DFT code", "known_error": "In our tests on 61 crystals, our DFT code and VASP agreed within 0.05 eV on a centre and 1 point on a share nine times in ten, but another choice of orbitals often changes a share by 10 to 60% of itself, and typically moves a centre by 0.1 eV, or by 0.3 for an early metal's d and 0.7 for a metal's p."}, "notes": ["Our DFT code projects the states on free atoms' orbitals, made orthogonal by Löwdin's method, and our own script averages over energy, so counts and shares are approximate.", "A shell's centre is the mean energy of the middle 80% of its filled states, over all its element's atoms, and its marks are the means around their 10% and 90% points. Its count includes its share of the bonds, so a formally empty shell has one too.", "Energies are from the valence-band top, and states are counted down to −17 eV. A shell may have gaps between its marks, so its centre is a mean and needn't be a level. Weight in a distant band can pull a mark far out, and the centre too.", "The shares of the highest filled and the lowest empty state are means over any states that are degenerate with them. Those within 0.3 eV can differ, since a flatter band nearby can outweigh that state.", "The rest of the states lies in shells that aren't named, such as most elements' outer s, or in no orbital, as between the atoms. Most metals' empty p shells aren't projected on, so their neighbours' counts and shares take in part of that weight.", "These states are calculated without spin–orbit coupling, which would split Sn 5p."], "caution": "The crystal's structure or ground state is in some doubt; see the notes after the results.", "structure": {"cell": {"a": 13.709, "b": 4.231, "c": 8.736, "beta": 102.91}, "sites": [["Na", "4i", 0.1366, 0, 0.1807], ["Li", "4i", 0.1878, 0, 0.5694], ["Sn", "4i", 0.4304, 0, 0.3032], ["As", "4i", 0.1535, 0, 0.8559], ["As", "4i", 0.3768, 0, 0.5818]], "relaxed_in": "r²SCAN+rVV10", "starting_structure": "a calculated one from the Alexandria database"}, "values": {"filled_shells": {"Sn 5s": {"electrons_per_atom": 1.3, "centre_eV": -7.81, "lower_mark_eV": -11.8, "upper_mark_eV": -5.4}, "Sn 5p": {"electrons_per_atom": 2.3, "centre_eV": null, "lower_mark_eV": null, "upper_mark_eV": -1.7}, "As 4s": {"electrons_per_atom": 1.7, "centre_eV": -10.19, "lower_mark_eV": -11.7, "upper_mark_eV": -5.2}, "As 4p": {"electrons_per_atom": 4.1, "centre_eV": -2.04, "lower_mark_eV": -4.9, "upper_mark_eV": -0.6}}, "shares_within_0.3_eV_of_the_valence_band_top_percent": {"As 4p": 95, "Sn 5p": 1, "As 4s": 1, "the rest": 3}, "shares_within_0.3_eV_of_the_conduction_band_bottom_percent": {"As 4p": 39, "Sn 5s": 20, "As 4s": 16, "Sn 5p": 12, "the rest": 12}, "shares_of_the_highest_filled_state_percent": {"As 4p": 98, "the rest": 2}, "shares_of_the_lowest_empty_state_percent": {"As 4p": 33, "Sn 5s": 20, "As 4s": 20, "Sn 5p": 10, "the rest": 17}}, "ground_state": {"method": "r²SCAN+rVV10", "program": "our DFT code", "energy_above_hull_meV_per_atom": 41, "magnetic_order": "none"}, "notes_on_the_results": {"notes": ["Part of Sn 5p lies far down, among the s bands, which pull its lower mark down to −10.6 eV, and can pull its centre too, which comes out at −4.19 eV, so neither is given as a value.", "The remaining notes are on the crystal's structure and ground state.", "In r²SCAN+rVV10, a gap as narrow as this crystal's is often half the real one, or less."]}, "run_times": {"this_property": ["Our DFT code, r²SCAN+rVV10 single point with density of states (10 atoms, 196 k-points, 1,372-point k-mesh for the density of states): 45 s on 16 vCPUs (Intel Xeon)."]}}